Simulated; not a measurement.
{"formula": "La3Mg3In8", "space_group": "Immm", "property": "Bader charges", "method": {"name": "r²SCAN, with Bader's analysis of the density", "program": "our DFT code", "known_error": "In our tests on over 100 crystals, our DFT code's and VASP's mean charges of an element differed by 0.01 e in the median, and by about 0.3 e at most, in perchlorates, where our DFT code's match a calculation with all the electrons."}, "notes": ["Sites are numbered by element in the order of the structure's list, and are given only where an element's atoms differ by 0.05 e or more.", "A Bader charge is not an oxidation state: in a salt it's usually smaller, and in an alloy it also counts how the atoms share the space.", "Our own script averages the atoms' charges, and gives any maximum of the density on a bond between two like atoms of a non-metal or metalloid to those atoms.", "Electrons between the atoms, as in an electride, count as an atom's unless the density has a maximum there."], "values": {"mean_charges_e": {"La": 1.31, "Mg": 1.16, "In": -0.93}, "charges_of_unlike_sites_e": {"Mg1": 1.26, "Mg2": 1.11, "In1": -1.11, "In2": -0.74}, "mean_basin_volumes_Å3": {"La": 26.3, "Mg": 10.8, "In": 32.1}}, "structure": {"cell": {"a": 4.763, "b": 10.773, "c": 14.348}, "sites": [["La", "2a", 0, 0, 0], ["La", "4i", 0, 0, 0.2989], ["Mg", "2d", 0.5, 0, 0.5], ["Mg", "4h", 0, 0.1913, 0.5], ["In", "8l", 0, 0.2884, 0.1386], ["In", "8l", 0, 0.3668, 0.3452]], "relaxed_in": "r²SCAN", "starting_structure": "a calculated one from the Alexandria database"}, "ground_state": {"method": "r²SCAN", "program": "our DFT code", "energy_above_hull_meV_per_atom": 5, "magnetic_order": "none"}, "run_times": {"this_property": ["Our DFT code, r²SCAN single point with Bader charges (14 atoms, 288 k-points): 21 s on 16 vCPUs (AMD EPYC)."]}}